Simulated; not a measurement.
{"formula": "HfVSi", "space_group": "P4/nmm", "property": "shifts of the vibrations at Γ with pressure", "method": {"name": "harmonic modes at Γ, from force constants by perturbation theory in r²SCAN, in cells with 2% less and more volume, with the shape and atoms relaxed", "program": "The DFT code, with our own scripts for the modes and their slopes", "known_error": "In our only test on a metal, Sb, the slope was nearly twice the measured one, while in 14 insulators without moments, half of 62 measured slopes, all under 10 cm⁻¹ per GPa, were met within 0.4."}, "notes": ["A Grüneisen parameter is −d ln ν/d ln V, and a slope is that times the frequency over the bulk modulus, both at zero pressure and 0 K.", "In our tests, two codes' Grüneisen parameters differed by up to 0.15 for lines above 170 cm⁻¹, and mostly by up to 0.4 for those from 90 to 150, and none under 90 was compared. For a line near 90 cm⁻¹ that pressure softens fast, they were −5.9 and −4.4.", "In our tests on 20 non-magnetic metals in r²SCAN, 1.5 times the k-points along each axis changed the highest line's Grüneisen parameter by 3% or less in 18, and by 10 and 14% in the other two.", "The k-points can move a metal's low modes far: in our tests a denser mesh raised one by half in one metal, and made a large imaginary one real in another.", "The values leave out spin–orbit coupling."], "caution": "Some of these results are doubtful; see the notes after them.", "structure": {"origin_choice": 2, "cell": {"a": 3.645, "c": 7.151}, "sites": [["Hf", "2c", 0.25, 0.25, 0.3607], ["V", "2a", 0.75, 0.25, 0], ["Si", "2c", 0.25, 0.25, 0.753]], "relaxed_in": "r²SCAN", "starting_structure": "a calculated one from the Materials Project"}, "values": {"highest_mode_slope_cm-1_per_GPa": 3.2, "highest_mode_gruneisen_parameter": 1.4, "least_gruneisen_parameter_of_modes_from_50_cm-1": 1.04, "modes": [{"frequency_cm-1": 116, "symmetry": "Eg", "allowed_in": "Raman", "gruneisen_parameter": 1.3, "slope_cm-1_per_GPa": 0.9, "kinetic_energy_and_motion": "Hf 92%"}, {"frequency_cm-1": 149, "symmetry": "A1g", "allowed_in": "Raman", "gruneisen_parameter": 1.5, "slope_cm-1_per_GPa": 1.3, "kinetic_energy_and_motion": "Hf 100%"}, {"frequency_cm-1": 176, "symmetry": "Eu", "allowed_in": "infrared", "gruneisen_parameter": 1.45, "slope_cm-1_per_GPa": 1.5, "kinetic_energy_and_motion": "V 73%, Hf 26%"}, {"frequency_cm-1": 201, "symmetry": "A2u", "allowed_in": "infrared", "gruneisen_parameter": 1.63, "slope_cm-1_per_GPa": 1.9, "kinetic_energy_and_motion": "V 53%, Hf 30%, Si 17%"}, {"frequency_cm-1": 294, "symmetry": "Eg", "allowed_in": "Raman", "gruneisen_parameter": 1.65, "slope_cm-1_per_GPa": 2.8, "kinetic_energy_and_motion": "V 75%, Si 20%"}, {"frequency_cm-1": 329, "symmetry": "B1g", "allowed_in": "Raman", "gruneisen_parameter": 1.04, "slope_cm-1_per_GPa": 2.0, "kinetic_energy_and_motion": "V 100%; stretches V–Si"}, {"frequency_cm-1": 355, "symmetry": "A1g", "allowed_in": "Raman", "gruneisen_parameter": 1.36, "slope_cm-1_per_GPa": 2.8, "kinetic_energy_and_motion": "Si 100%; stretches V–Si and Hf–Si"}, {"frequency_cm-1": 376, "symmetry": "Eu", "allowed_in": "infrared", "gruneisen_parameter": 1.33, "slope_cm-1_per_GPa": 2.9, "kinetic_energy_and_motion": "Si 87%; stretches Hf–Si"}, {"frequency_cm-1": 377, "symmetry": "Eg", "allowed_in": "Raman", "gruneisen_parameter": 1.42, "slope_cm-1_per_GPa": 3.1, "kinetic_energy_and_motion": "Si 73%, V 24%; stretches Hf–Si and V–Si"}, {"frequency_cm-1": 396, "symmetry": "A2u", "allowed_in": "infrared", "gruneisen_parameter": 1.4, "slope_cm-1_per_GPa": 3.2, "kinetic_energy_and_motion": "Si 72%, V 27%; stretches V–Si"}], "bulk_modulus_GPa": 171, "percent_change_of_axes_for_1_percent_of_volume": {"a": 0.35, "c": 0.3}}, "ground_state": {"method": "r²SCAN", "program": "dft", "energy_above_hull_meV_per_atom": 0, "magnetic_order": "none"}, "notes_on_the_results": {"notes": ["If it's really a metal, free electrons largely hide the infrared lines.", "A separate calculation of its harmonic spectrum, by frozen waves, found no imaginary mode at its own wavevectors.", "The remaining notes are on the crystal's structure and ground state.", "Learned potentials relaxed some other structures of this formula and put them higher, and DFT didn't calculate them, so one may still be lower."]}, "run_times": {"this_property": ["r²SCAN relaxation in a fixed cell, 5 runs (6 atoms, 968 k-points): from 7 s (1 step) to 15 s (3 steps) on 16 vCPUs (AMD EPYC), summing to 52 s.", "r²SCAN DFPT Γ-point phonons with their ground state, 3 runs (6 atoms, 968 k-points): 1.8 to 3.4 min each on 16 vCPUs (AMD EPYC), summing to 8.1 min.", "Together these used 2.4 vCPU-hours."]}}